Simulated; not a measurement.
{"formula": "TaIrZn2", "space_group": "Pmmn", "property": "relaxed structure and formation energy", "method": {"name": "r²SCAN", "program": "dft", "known_error": "On alloys and other crystals with few anions or none in our tests, it missed measured formation enthalpies by 0.05 eV per atom and volumes by 1.5% on average. Its competing phases and elements may have used any of our builds. Put on one zero, their energies agreed within 0.13 meV per atom in nine of ten, but about one magnetic run in fifty ended in another state."}, "notes": ["A learned potential took the relaxation's first steps, and DFT finished it. No distortion of lower symmetry was looked for, except any that an order of spins or orbitals brings, so the crystal may be unstable against one.", "The values with spin–orbit coupling rest on a further run, with no atom moved. All the others leave it out.", "The hull is built from a list of measured and predicted phases of these elements, in the same method. Most of those were relaxed by a learned potential and then loosely by DFT, which in a few left the potential's cell as it was.", "In our tests the cohesive energies of 22 transition metals missed by 0.4 eV per atom on average, and a compound carries its elements' errors in proportion.", "The states at the Fermi level are averaged over about 0.1 eV.", "The formation energy is relative to bcc Ta, fcc Ir and hcp Zn.", "Our list of phases has no other structure of this formula, so none was compared."], "values": {"formation_energy_eV_per_atom": -0.343, "energy_above_hull_meV_per_atom": 54, "cohesive_energy_eV_per_atom": 4.85, "band_gap_eV": 0.0, "states_at_fermi_level_per_eV_per_atom": 0.32, "unenhanced_sommerfeld_coefficient_mJ_per_K2_per_mol_of_atoms": 0.74, "density_g_per_cm3": 13.7, "volume_Å3_per_atom": 15.27, "magnetic_order": "none", "formation_energy_with_spin_orbit_eV_per_atom": -0.349, "band_gap_with_spin_orbit_eV": 0.0, "states_at_fermi_level_with_spin_orbit_per_eV_per_atom": 0.3, "dimensions_of_bonding": 3, "is_polar": false, "nearest_neighbours_Å": {"Zn–Zn": 2.54, "Ta–Ir": 2.57}, "neighbours": {"Ta": "4 Ir (2 at 2.57 and 2 at 2.77 Å) and 6 Zn (2 at 2.75 and 4 at 2.96 Å)", "Ir": "4 Ta (2 at 2.57 and 2 at 2.77 Å) and 6 Zn (2 at 2.64 and 4 at 2.70 Å)", "Zn": "4 Zn (2 at 2.54, 1 at 2.59 and 1 at 2.78 Å), 3 Ir (1 at 2.64 and 2 at 2.70 Å) and 3 Ta (1 at 2.75 and 2 at 2.96 Å)"}, "shortest_distances_of_other_pairs_Å": {"Ta–Ta": 3.51}, "lowest_mixture_of_other_formulas": [{"formula": "TaIrZn", "space_group": "Cmcm", "share_of_atoms": 0.469, "formation_energy_eV_per_atom": -0.508, "structure_is_from": "Alexandria"}, {"formula": "Ir2Zn11", "space_group": "I-43m", "share_of_atoms": 0.406, "formation_energy_eV_per_atom": -0.225, "structure_is_from": "the Materials Project"}, {"formula": "Ta3Ir", "space_group": "Pm-3n", "share_of_atoms": 0.125, "formation_energy_eV_per_atom": -0.542, "structure_is_by_analogy": true}], "energy_above_that_mixture_meV_per_atom": 54}, "structure": {"origin_choice": 2, "cell": {"a": 4.253, "b": 5.362, "c": 5.355}, "sites": [["Ta", "2a", 0.25, 0.25, 0.0717], ["Ir", "2b", 0.25, 0.75, 0.1987], ["Zn", "4e", 0.25, 0.5089, 0.6291]], "relaxed_in": "r²SCAN", "before_relaxation": {"source": "a calculated one from the Alexandria database", "space_group": "Pmmn", "origin_choice": 2, "cell": {"a": 4.301, "b": 5.399, "c": 5.407}, "sites": [["Ta", "2a", 0.25, 0.25, 0.071], ["Ir", "2b", 0.25, 0.75, 0.1966], ["Zn", "4e", 0.25, 0.5091, 0.6297]]}}, "notes_on_the_results": {"notes": ["No lower state came from starting with parallel or opposed spins."]}, "run_times": {"relaxation_and_ground_state": ["The learned potential PET-MAD, first guess at the structure, which DFT may not use (8 atoms): 8 s on 4 vCPUs (AMD EPYC).", "r²SCAN single point, 10 runs (8 atoms): from 8 s (250 k-points, light settings) to 21 s (756 k-points) on 4 vCPUs (AMD EPYC), summing to 2.2 min.", "r²SCAN single point, 4 runs (16 atoms, spin-polarised, light settings): from 9 s (140 k-points) to 16 s (160 k-points) on 16 vCPUs (AMD EPYC), summing to 50 s.", "r²SCAN relaxation, 2 runs (8 atoms, 7 steps): 9 s (300 k-points) and 15 s (756 k-points) on 16 vCPUs (AMD EPYC).", "r²SCAN single point with band energies (8 atoms, 360 k-points, bands at 305 k-points): 13 s on 16 vCPUs (AMD EPYC).", "r²SCAN single point with density of states (8 atoms, 224 k-points, 1,792-point k-mesh for the density of states): 9 s on 16 vCPUs (AMD EPYC).", "r²SCAN+SOC single point with density of states (8 atoms, 224 k-points, 1,792-point k-mesh for the density of states): 25 s on 16 vCPUs (AMD EPYC).", "Together these used 42 vCPU-minutes."]}}